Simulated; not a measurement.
{"formula": "C15H15ClN4O4", "space_group": "P-1", "property": "refractive index and optical absorption", "method": {"name": "r²SCAN+rVV10 by independent particles, moved to HSE06's gap, without excitons, local fields, phonons or spin–orbit coupling", "program": "dft", "known_error": "In our tests on three crystals of molecules or rare-gas atoms the refractive index was 6 to 9% too high, partly because their relaxed cells are denser than the measured ones."}, "notes": ["Local fields, which are strong in a molecule or a molecular ion, would lower the index most along its bonds, and can halve the birefringence, though they hardly changed a carbonate's.", "The onsets rest on HSE06's gap, which is too narrow in such crystals, and leave out excitons, which lower a real edge and so take back much of that error, or reverse it. In our two tests, that gap lay 0.3 and 0.4 eV above the measured edge of absorption.", "Coordinates of k are in the reciprocal axes of the conventional cell."], "caution": "The crystal's structure or ground state is in some doubt; see the notes after the results.", "values": {"refractive_index_at_long_wavelengths": 2.04, "electronic_permittivity": 4.15, "refractive_index_at_589_nm": 2.74, "refractive_index_at_589_nm_by_polarisation": {"at 52° from b": 1.57, "at 31° from a": 1.97, "at 32° from c": 4.02}, "birefringence_at_long_wavelengths": 1.052, "birefringence_at_589_nm": 2.451, "abbe_number": null, "onset_of_direct_absorption_at_1_per_μm_eV": 2.2, "onset_above_band_gap_eV": 0.04, "onset_of_direct_absorption_at_10_per_μm_eV": 2.27, "direct_absorption_at_589_nm_per_μm": 0, "efficiency_of_an_ideal_solar_cell_0.5_μm_thick_by_direct_absorption_percent": 16.2}, "structure": {"cell": {"a": 5.909, "b": 10.649, "c": 12.575, "alpha": 71.98, "beta": 81.23, "gamma": 81.37}, "sites": [["C", "2i", 0.0037, 0.3812, 0.1775], ["C", "2i", 0.0162, 0.2638, 0.0077], ["C", "2i", 0.0824, 0.0776, 0.7605], ["C", "2i", 0.0853, 0.0142, 0.6804], ["C", "2i", 0.1077, 0.047, 0.3232], ["C", "2i", 0.1123, 0.9185, 0.16], ["C", "2i", 0.1702, 0.7459, 0.9072], ["C", "2i", 0.1785, 0.6881, 0.8225], ["C", "2i", 0.1908, 0.3949, 0.0948], ["C", "2i", 0.1944, 0.3369, 0.0101], ["C", "2i", 0.1981, 0.3375, 0.5326], ["C", "2i", 0.3048, 0.979, 0.1645], ["C", "2i", 0.3049, 0.041, 0.246], ["C", "2i", 0.4418, 0.788, 0.5143], ["C", "2i", 0.4567, 0.6742, 0.3735], ["H", "2i", 0.1148, 0.2709, 0.5046], ["H", "2i", 0.1088, 0.3472, 0.6126], ["H", "2i", 0.2309, 0.123, 0.7655], ["H", "2i", 0.236, 0.0054, 0.621], ["H", "2i", 0.2429, 0.1434, 0.4013], ["H", "2i", 0.188, 0.4352, 0.4702], ["H", "2i", 0.2619, 0.8174, 0.4973], ["H", "2i", 0.2779, 0.7177, 0.3718], ["H", "2i", 0.3066, 0.8016, 0.9102], ["H", "2i", 0.3202, 0.6972, 0.756], ["H", "2i", 0.328, 0.4508, 0.0963], ["H", "2i", 0.4541, 0.9749, 0.103], ["H", "2i", 0.453, 0.0872, 0.2507], ["H", "2i", 0.4645, 0.5661, 0.3977], ["H", "2i", 0.4516, 0.293, 0.7108], ["O", "2i", 0.0922, 0.1115, 0.3997], ["O", "2i", 0.1523, 0.5113, 0.2606], ["O", "2i", 0.1638, 0.5737, 0.6586], ["O", "2i", 0.4838, 0.1774, 0.4129], ["N", "2i", 0.0029, 0.5564, 0.7343], ["N", "2i", 0.0363, 0.2067, 0.9203], ["N", "2i", 0.1281, 0.86, 0.0747], ["N", "2i", 0.4365, 0.2849, 0.5478], ["Cl", "2i", 0.4228, 0.3574, 0.9052]], "relaxed_in": "r²SCAN+rVV10", "starting_structure": "a measured one from the Crystallography Open Database"}, "ground_state": {"method": "r²SCAN+rVV10", "program": "dft", "energy_above_hull_meV_per_atom": 364, "magnetic_order": "none"}, "notes_on_the_results": {"notes": ["Every transition is moved up by 0.66 eV, which makes the least direct gap 2.18 eV, as in HSE06. That is also its band gap, to within 0.02 eV.", "The transition across r²SCAN+rVV10's least direct gap, at the zone-boundary point k = (0.5, 0.5, 0), is forbidden or nearly so: its Kane energy 2|p|²/m is under 0.01 eV. The first transition at that point whose mean Kane energy is 1 eV or more lies 0.28 eV higher. But absorption is strong just above that gap, so the transition across the least direct gap doesn't describe the edge.", "Some polarisation reaches 1 per μm at 2.19 eV, and at 2.31 eV all of them do, a spread of 0.12 eV. The first polarisation lies at 35° from b and the last at 53° from b, 84° apart.", "Up to 9 eV, the mean ε₂, smoothed by 0.1 eV, has peaks of 13 at 2.5 eV, 1.0 at 3.3 eV, 1.7 at 5.0 eV and 3.9 at 6.0 eV.", "The mean index rises by 0.1173 from 656 to 486 nm, for an Abbe number of 14.9, which doesn't count, since the crystal absorbs at or near those wavelengths.", "Sunlight (AM1.5G) offers 11.2 mA/cm² above the band gap of 2.17 eV, of which a film 500 nm thick on a mirror, with no reflection at its front, absorbs 9.4. With only the radiative loss of a perfect absorber with that gap, a film's efficiency would be 16.2%.", "The remaining notes are on the crystal's structure and ground state.", "Its volume ends 7% smaller than in the measured structure from which it began. The calculation leaves out thermal and zero-point expansion.", "In our tests on crystals of molecules, so narrow a gap in r²SCAN+rVV10 was typically 25 to 40% narrower than HSE06's, which may itself be too narrow."]}, "run_times": {"this_property": ["HSE06 single point with band energies (78 atoms, 12 k-points, bands at 5 k-points): 90 s on 32 vCPUs (Intel Xeon).", "r²SCAN+rVV10 single point with independent-particle optics (78 atoms, 24 k-points, 12-point k-mesh for the optics, 309 bands, k·p interpolation between the k-points): 70 s on 16 vCPUs (Intel Xeon).", "r²SCAN+rVV10 single point with independent-particle optics (78 atoms, 24 k-points, 1 k-point for the optics, 100 empty bands): 97 s on 16 vCPUs (Intel Xeon).", "Together these used 93 vCPU-minutes."]}}